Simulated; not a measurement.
{"formula": "BaSb2O6", "space_group": "P-31m", "property": "dielectric response", "method": {"name": "r²SCAN perturbation theory, at 0 K", "program": "dft", "known_error": "In our tests against measurements, in r²SCAN, electronic permittivities of main-group and closed-shell compounds were typically 4% too high (65 crystals), and static ones under 20 were 4% off (85, mostly measured at room temperature)."}, "notes": ["The indices and the reflectance, at normal incidence, hold well below the gap and above the vibrations, and the polarisability is by Clausius and Mossotti's relation. A single permittivity is a mean over directions, and the single index and the reflectance follow from the mean electronic permittivity. The principal indices are listed lowest first, and the birefringence is their spread.", "Tensors have x along a and y in the plane of a and b, and a Born tensor is that of the atom at its site's listed position, with a row for each direction of the field.", "The listed frequencies are harmonic, at Γ and transverse, with each degenerate set given once. Stability away from Γ wasn't calculated.", "The values leave out spin–orbit coupling.", "The remaining notes are on the crystal's structure and ground state.", "The gap in r²SCAN is typically 20 to 30% too narrow, by our tests."], "caution": "The crystal's structure or ground state is in some doubt; see the notes after the results.", "values": {"static_permittivity": 9.31, "electronic_permittivity": 3.24, "ionic_permittivity": 6.08, "refractive_index": 1.8, "principal_refractive_indices": [1.71, 1.842, 1.842], "birefringence": 0.132, "reflectance_below_the_gap": 0.081, "electronic_polarisability_Å3_per_formula_unit": 14.5, "static_permittivity_tensor": [[10.1, 0, 0], [0, 10.1, 0], [0, 0, 7.66]], "electronic_permittivity_tensor": [[3.39, 0, 0], [0, 3.39, 0], [0, 0, 2.92]], "born_charges_e": [{"site": "Ba", "mean": 2.83, "tensor": [[2.51, 0, 0], [0, 2.51, 0], [0, 0, 3.48]]}, {"site": "Sb", "mean": 4.26, "tensor": [[4.94, 0, 0], [0, 4.94, 0], [0, 0, 2.9]]}, {"site": "O", "mean": -1.89, "tensor": [[-1.64, 0, 0.4], [0, -2.49, 0], [0.46, 0, -1.55]]}], "infrared_active_frequencies_cm-1": [92, 116, 257, 299, 503, 543, 578], "permittivity_that_each_adds": [1.83, 1.2, 0.02, 1.33, 0.88, 0.46, 0.36], "other_optical_frequencies_cm-1": [155, 203, 278, 315, 496, 605, 659, 660, 661], "highest_polar_longitudinal_frequency_cm-1": 681}, "structure": {"cell": {"a": 5.323, "c": 5.807}, "sites": [["Ba", "1a", 0, 0, 0], ["Sb", "2d", "1/3", "2/3", 0.5], ["O", "6k", 0.3851, 0, 0.6928]], "relaxed_in": "r²SCAN", "starting_structure": "a measured one from the Crystallography Open Database"}, "ground_state": {"method": "r²SCAN", "program": "dft", "energy_above_hull_meV_per_atom": 0, "magnetic_order": "none"}, "notes_on_the_results": {"notes": ["Of the 6.08 that the ions add to the mean permittivity, 1.83 comes from the vibration at 92 cm⁻¹ (kinetic energy 71% Ba and 20% Sb), 1.33 from that at 299 cm⁻¹ (86% O and 14% Sb) and 1.20 from that at 116 cm⁻¹ (65% Ba, 22% O and 14% Sb). The polar vibrations' mean frequency, weighted by what each adds and taken over inverse squares, is 136 cm⁻¹.", "The lowest optical vibration's kinetic energy is 71% Ba and 20% Sb, and the highest one's 100% O.", "The structure's symmetry forbids piezoelectricity.", "The remaining notes are on the crystal's structure and ground state.", "Learned potentials relaxed some other structures of this formula and put them higher, and DFT didn't calculate them, so one may still be lower."]}, "run_times": {"this_property": ["r²SCAN DFPT Γ-point phonons, permittivity and Born charges with their ground state (9 atoms, 81 k-points, 160-point k-mesh for the field's response in a reduced basis): 1.9 min on 16 vCPUs (AMD EPYC)."]}}